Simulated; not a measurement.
{"material": "amorphous SiO₂/largely crystalline HfO₂ with an oxide layer of Lu, at 3.6×10¹⁴ cations/cm²", "family": "thinner and thicker dipole layers between amorphous silica and largely crystalline hafnia", "design": {"dopant": "Lu", "codopant": null, "share": 50, "cations": 4}, "added_cations_1e14_per_cm2": {"Lu": 3.63}, "method": "Learned potentials made this structure. NEP89 quenched the two films, and PET-MAD relaxed them, and then, with every mass set to 25 u, melted the middle of the stack at 5000 K, held it at 3200 K for 4.5 ps, cooled it to 1400 K in 9 ps and then to 100 K, and relaxed it. r²SCAN at 500 eV (PAW, Γ point, dipole correction) then relaxed it for up to 12 steps, towards 0.12 eV/Å. Atoms tagged 0 stayed where the potentials put them, and those tagged 2 moved as one body. The undoped stacks' and crystalline oxides' values were calculated beforehand in the DFT code, with the same PAW files. A threshold shift is the vacuum step of a blank, which is the same stack with a layer of HfO₂, less this stack's. The blank's layer has as many cations as this one. What HSE06 adds to the blank is taken from a blank with eight. No cell was tested for whether bonds still join the silica to the hafnia.", "check_against_measurements": "At this dose the method failed its check. With La, Al and Y, mean shifts from the blank were 0.165 V off, where predicting no shift gives 0.166, though the three came out in the measured order. From the stack with no layer, which wasn't the check's zero, they were 0.05 V off. The measured values were interpolated or scaled from other doses, and the other elements and quantities are unchecked at this one. No measured shift was compared for Lu.", "limits": "There is no silicon channel, gate metal or fixed charge, and the layer was put at the interface by hand. The potentials have no explicit long-range electrostatics. PET-MAD's energies favour large dipoles more than r²SCAN's do, so it probably exaggerates differences between layers. The slab's free faces can set its gap. The melt's height is fixed by an assumed volume for each oxide, which the added thickness mostly repeats.", "note": "This is one small glass. Its step scatters from glass to glass by 0.6 to 1.2 V, depending on the layer, so only the mean of many is a prediction. A state's shares are as the DFT code divides it among the atoms, and another division would give other shares.", "zero_of_the_shifts": "The blank only adds HfO₂ to HfO₂, which should shift nothing, yet its vacuum step lies 0.21 ± 0.05 V from that of the stack with no layer, for an unknown cause. So the zero of these shifts is unsure by about that much, and those from the blank were mostly more negative than the measured ones. This layer's mean shift is negative from the blank and positive from the stack with no layer, so the calculation doesn't show which way it moves a threshold.", "threshold_shift_of_all_cells_V": {"mean": -0.047, "standard_error": 0.087, "cells": 128, "mean_from_the_stack_with_no_layer": 0.166}, "r2SCAN": {"vacuum_step_hafnia_less_silica_eV": -0.866, "slab_gap_eV": 3.937, "highest_filled_state_shares": {"Si": 0.02, "O": 0.87, "Hf": 0.01, "Lu": 0.1}, "lowest_empty_state_shares": {"Si": 0.0, "O": 0.42, "Hf": 0.56, "Lu": 0.01}, "threshold_shift_V": -0.578, "largest_force_left_eV_per_angstrom": 0.087, "dopants": {"Lu": {"effective_coordination_number": 5.1, "oxygen_bond_angstrom": 2.213, "share_of_its_oxygens_on_Si": 0.71, "share_of_its_oxygens_on_Hf": 0.47}}, "Si_O_Si_bridges": 40, "oxygens_on_one_Si": 16, "O_O_bonds": 0}, "structure_from_the_learned_potentials": {"cell_angstrom": [10.5, 10.5, 28.0], "elements": "Si O O O O O O Si O Si O O Si O Si Si O O O O O O O Si O Si Si Si O Si O O Si O Si O O O Si Si O O O O O O Si Si O O O O O O Si Si O O O O O Si Si O O O O Si O Si O Si Hf O O Hf O O Hf Hf Hf O O Hf O O Hf O O O O O O Hf Hf O O Hf O O O O O O O O Hf O O Hf O O Hf Hf O O Hf O O O O O O Hf O Hf O O O Hf O O O Hf Hf Hf Hf O O O O O Hf Hf Lu O Lu Lu O O Lu O O O", "tags": "1110101010101110100110010101011000111110100101100001110011010011010000012111122211122211212122121112111211122212212212112221211112122121212122221111111111", "positions_angstrom": [[7.802, 2.09, 10.551], [4.023, 0.039, 11.521], [2.886, 1.832, 16.552], [4.388, 4.452, 6.289], [2.835, 6.972, 12.192], [7.135, 4.186, 6.222], [2.248, 2.078, 12.071], [8.097, 5.47, 6.598], [7.921, 2.423, 12.121], [2.338, 1.19, 6.033], [6.388, 1.477, 10.019], [5.652, 2.505, 7.666], [5.406, 7.036, 9.833], [6.949, 6.281, 10.204], [8.993, 3.543, 12.586], [0.326, 8.301, 8.658], [1.928, 9.218, 12.724], [5.387, 7.601, 8.267], [7.51, 8.94, 7.2], [0.378, 1.203, 15.219], [4.47, 5.039, 12.393], [2.685, 3.723, 8.001], [7.8, 0.941, 7.791], [1.333, 3.194, 11.226], [9.202, 10.196, 5.645], [6.817, 10.119, 14.723], [0.176, 9.542, 5.976], [3.344, 5.685, 11.412], [9.549, 5.746, 5.897], [3.722, 1.55, 11.329], [8.634, 5.121, 12.517], [5.148, 8.707, 6.005], [6.307, 1.23, 8.438], [0.181, 9.492, 7.59], [0.898, 8.798, 11.521], [7.413, 1.112, 14.566], [9.4, 8.707, 9.46], [4.104, 6.076, 10.018], [7.383, 4.978, 9.292], [5.132, 10.328, 6.261], [9.111, 3.366, 14.215], [1.743, 5.409, 6.061], [5.978, 4.854, 8.503], [2.164, 4.577, 11.153], [0.517, 6.892, 7.868], [3.497, 1.972, 9.767], [4.729, 3.709, 13.247], [0.481, 6.482, 6.294], [0.49, 7.967, 5.508], [2.345, 2.781, 5.576], [3.814, 0.568, 5.716], [5.468, 7.981, 11.156], [1.369, 8.342, 9.939], [10.431, 3.24, 11.957], [2.765, 4.144, 6.431], [6.256, 7.944, 6.936], [7.9, 3.615, 9.957], [8.403, 9.516, 15.081], [8.501, 5.274, 8.173], [4.751, 2.475, 12.194], [6.557, 0.323, 5.598], [7.849, 10.387, 6.529], [8.528, 7.912, 15.436], [0.123, 10.198, 11.23], [1.267, 0.123, 5.404], [1.031, 2.641, 9.733], [5.297, 0.058, 7.887], [2.272, 2.344, 8.747], [1.971, 1.234, 7.617], [5.749, 4.013, 7.112], [7.004, 6.656, 6.318], [9.187, 9.988, 10.518], [9.942, 2.038, 22.161], [1.826, 7.286, 18.758], [6.119, 3.895, 14.009], [9.33, 5.496, 14.429], [7.178, 0.246, 18.865], [3.544, 3.787, 22.588], [2.101, 7.286, 21.066], [4.692, 5.535, 22.154], [4.16, 4.056, 16.451], [8.185, 2.021, 16.971], [3.692, 0.12, 14.597], [9.94, 5.537, 22.169], [5.942, 5.536, 20.569], [5.984, 0.285, 22.535], [2.991, 2.055, 18.53], [7.638, 7.721, 16.766], [8.792, 7.288, 22.596], [6.166, 9.192, 13.615], [8.795, 0.294, 22.596], [6.073, 10.038, 16.197], [8.793, 3.786, 22.591], [4.69, 9.033, 22.159], [7.756, 5.615, 17.902], [0.691, 9.031, 20.584], [4.66, 8.539, 17.671], [7.354, 3.032, 15.281], [7.946, 7.111, 14.145], [0.735, 3.789, 22.534], [7.191, 7.245, 19.01], [4.435, 3.42, 18.375], [4.649, 0.814, 18.215], [3.219, 9.034, 20.772], [10.036, 7.342, 15.479], [0.693, 5.328, 14.142], [1.052, 5.432, 18.449], [8.471, 2.038, 20.772], [0.735, 0.287, 22.534], [7.357, 7.288, 21.062], [8.006, 4.895, 16.02], [3.543, 7.285, 22.586], [9.942, 9.037, 22.171], [3.479, 7.142, 16.75], [8.47, 9.04, 20.785], [3.216, 5.536, 20.771], [9.327, 0.623, 16.113], [0.698, 2.036, 20.578], [2.424, 5.343, 16.897], [2.322, 9.126, 16.848], [0.69, 5.54, 20.582], [3.222, 2.034, 20.777], [5.984, 3.792, 22.534], [6.35, 2.091, 18.319], [3.544, 0.284, 22.59], [6.515, 8.943, 18.197], [10.444, 7.693, 12.247], [8.022, 9.519, 11.49], [9.693, 5.632, 18.021], [7.358, 0.288, 21.068], [7.244, 3.887, 18.828], [8.469, 5.539, 20.781], [5.983, 7.282, 22.53], [3.968, 10.33, 16.522], [7.355, 3.789, 21.062], [1.038, 9.207, 18.375], [4.69, 2.036, 22.167], [5.018, 5.787, 16.672], [5.944, 2.042, 20.584], [3.355, 7.587, 14.904], [0.734, 7.288, 22.544], [5.945, 9.032, 20.577], [2.106, 3.785, 21.061], [2.107, 0.284, 21.063], [2.244, 1.626, 14.373], [5.732, 2.724, 16.432], [4.08, 8.912, 12.785], [7.465, 7.69, 12.098], [8.915, 1.049, 10.067], [1.994, 0.307, 18.958], [1.416, 7.263, 13.831], [3.603, 3.47, 14.455], [9.926, 9.875, 17.516], [1.79, 3.662, 18.941]]}, "structure_after_r2SCAN": {"cell_angstrom": [10.5, 10.5, 28.0], "elements": "Si O O O O O O Si O Si O O Si O Si Si O O O O O O O Si O Si Si Si O Si O O Si O Si O O O Si Si O O O O O O Si Si O O O O O O Si Si O O O O O Si Si O O O O Si O Si O Si Hf O O Hf O O Hf Hf Hf O O Hf O O Hf O O O O O O Hf Hf O O Hf O O O O O O O O Hf O O Hf O O Hf Hf O O Hf O O O O O O Hf O Hf O O O Hf O O O Hf Hf Hf Hf O O O O O Hf Hf Lu O Lu Lu O O Lu O O O", "tags": "1110101010101110100110010101011000111110100101100001110011010011010000012111122211122211212122121112111211122212212212112221211112122121212122221111111111", "positions_angstrom": [[7.823, 2.034, 10.518], [3.993, -0.086, 11.421], [2.872, 1.603, 16.438], [4.388, 4.452, 6.289], [2.862, 6.857, 12.195], [7.135, 4.186, 6.222], [2.303, 1.966, 12.008], [8.097, 5.47, 6.598], [7.958, 2.291, 12.094], [2.338, 1.19, 6.033], [6.399, 1.427, 10.02], [5.652, 2.505, 7.666], [5.405, 6.984, 9.811], [6.952, 6.241, 10.203], [9.051, 3.365, 12.592], [0.326, 8.301, 8.658], [1.923, 9.137, 12.719], [5.387, 7.601, 8.267], [7.51, 8.94, 7.2], [0.398, 0.984, 15.136], [4.498, 4.876, 12.321], [2.685, 3.723, 8.001], [7.8, 0.941, 7.791], [1.366, 3.099, 11.223], [9.202, 10.196, 5.645], [6.852, 9.949, 14.654], [0.176, 9.542, 5.976], [3.366, 5.581, 11.392], [9.549, 5.746, 5.897], [3.753, 1.44, 11.252], [8.7, 4.936, 12.491], [5.148, 8.707, 6.005], [6.307, 1.23, 8.438], [0.181, 9.492, 7.59], [0.882, 8.755, 11.514], [7.451, 0.936, 14.495], [9.401, 8.686, 9.455], [4.11, 6.016, 10.0], [7.392, 4.942, 9.291], [5.132, 10.328, 6.261], [9.148, 3.19, 14.218], [1.743, 5.409, 6.061], [5.978, 4.854, 8.503], [2.169, 4.494, 11.138], [0.517, 6.892, 7.868], [3.523, 1.938, 9.718], [4.757, 3.544, 13.177], [0.481, 6.482, 6.294], [0.49, 7.967, 5.508], [2.345, 2.781, 5.576], [3.814, 0.568, 5.716], [5.472, 7.932, 11.122], [1.369, 8.337, 9.936], [10.5, 3.056, 12.01], [2.765, 4.144, 6.431], [6.256, 7.944, 6.936], [7.892, 3.563, 9.933], [8.425, 9.334, 15.002], [8.501, 5.274, 8.173], [4.811, 2.312, 12.128], [6.557, 0.323, 5.598], [7.849, 10.387, 6.529], [8.558, 7.744, 15.389], [0.107, 10.16, 11.255], [1.267, 0.123, 5.404], [1.025, 2.595, 9.724], [5.297, 0.058, 7.887], [2.272, 2.344, 8.747], [1.971, 1.234, 7.617], [5.749, 4.013, 7.112], [7.004, 6.656, 6.318], [9.19, 9.971, 10.499], [9.901, 1.774, 22.051], [1.817, 7.026, 18.652], [6.142, 3.724, 13.947], [9.351, 5.324, 14.396], [7.164, 0.002, 18.766], [3.503, 3.522, 22.478], [2.061, 7.021, 20.956], [4.652, 5.271, 22.044], [4.136, 3.814, 16.377], [8.181, 1.824, 16.906], [3.73, -0.113, 14.5], [9.899, 5.273, 22.06], [5.901, 5.272, 20.459], [5.943, 0.02, 22.425], [2.956, 1.79, 18.418], [7.648, 7.537, 16.694], [8.752, 7.024, 22.486], [6.205, 9.029, 13.535], [8.755, 0.03, 22.486], [6.084, 9.845, 16.106], [8.752, 3.522, 22.481], [4.65, 8.768, 22.05], [7.724, 5.364, 17.84], [0.651, 8.766, 20.474], [4.678, 8.289, 17.554], [7.353, 2.857, 15.233], [7.998, 6.944, 14.088], [0.694, 3.524, 22.424], [7.162, 6.995, 18.911], [4.408, 3.153, 18.289], [4.618, 0.55, 18.113], [3.179, 8.77, 20.662], [10.07, 7.191, 15.453], [0.717, 5.209, 14.083], [1.032, 5.173, 18.348], [8.43, 1.774, 20.662], [0.695, 0.023, 22.424], [7.316, 7.023, 20.953], [7.98, 4.708, 15.959], [3.503, 7.021, 22.477], [9.902, 8.772, 22.062], [3.479, 6.886, 16.701], [8.43, 8.775, 20.675], [3.175, 5.271, 20.661], [9.333, 0.448, 16.03], [0.658, 1.772, 20.469], [2.421, 5.085, 16.804], [2.309, 8.881, 16.768], [0.649, 5.276, 20.473], [3.182, 1.77, 20.668], [5.944, 3.528, 22.425], [6.326, 1.841, 18.214], [3.504, 0.019, 22.481], [6.52, 8.705, 18.105], [10.429, 7.633, 12.216], [8.004, 9.529, 11.456], [9.674, 5.378, 17.93], [7.317, 0.024, 20.958], [7.221, 3.629, 18.739], [8.428, 5.274, 20.672], [5.943, 7.018, 22.42], [3.972, 10.06, 16.427], [7.314, 3.524, 20.953], [1.004, 8.953, 18.264], [4.65, 1.771, 22.057], [5.023, 5.532, 16.615], [5.904, 1.778, 20.474], [3.368, 7.393, 14.875], [0.693, 7.023, 22.434], [5.904, 8.767, 20.468], [2.065, 3.521, 20.952], [2.066, 0.02, 20.954], [2.266, 1.393, 14.276], [5.717, 2.484, 16.334], [4.084, 8.802, 12.723], [7.478, 7.681, 12.071], [8.951, 1.019, 10.011], [1.962, 0.043, 18.853], [1.403, 7.161, 13.819], [3.623, 3.264, 14.36], [9.913, 9.658, 17.403], [1.772, 3.404, 18.834]]}, "run_times": ["melt and quench of 2 cells with the learned potential PET-MAD, 64 runs (154 atoms): 1,735 to 4,875 s each on 4 vCPUs (AMD EPYC, Intel Xeon).", "r²SCAN relaxation, 128 runs (154 atoms): 93 to 988 s each on 16 vCPUs (AMD EPYC, Intel Xeon).", "HSE06 single point, 4 runs (154 atoms): 385 to 633 s each on 16 vCPUs (AMD EPYC, Intel Xeon)."]}